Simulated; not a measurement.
{"formula": "Tl2HfSe3", "space_group": "P2_1/m", "property": "surface energy and band edges", "of": {"face": "(1 0 0)", "termination": "Tl, with Se at 1.57 Å beneath it as cut"}, "method": {"name": "r²SCAN+rVV10 on a slab, with HSE06 for the band edges that are marked so", "program": "dft", "known_error": "In our tests on ten faces, ionisation energies were on average 0.4 eV off in HSE06 and 0.8 in r²SCAN, and up to 1.1 and 1.7 too low (MgO), and seven faces' affinities 0.3 and 0.4 eV off on average, and up to 0.9 and 1.2; the surface energy is untested."}, "notes": ["The cut isn't flat, but goes round some atoms.", "The cut breaks 19.4 Tl–Se (3.29 to 3.47 Å) bonds per nm², for the two new faces together.", "The slab is bare and stoichiometric. A learned potential (PET-OMat) chose its cut and starting positions, from which r²SCAN+rVV10 relaxed it, with its middle held. A reconstruction may have been missed.", "The remaining notes are on the crystal's structure and ground state.", "Without spin–orbit coupling, a narrow gap in r²SCAN+rVV10 of a compound of Sb, Te, Hg or Tl can be too wide as well as too narrow.", "With spin–orbit coupling a gap in r²SCAN+rVV10 is usually too narrow, so it needn't be nearer the real one than the gap without."], "values": {"surface_energy_J_per_m2": 0.28, "ionisation_energy_eV": 3.79, "electron_affinity_eV": 3.05, "ionisation_energy_hse06_eV": 3.83, "electron_affinity_hse06_eV": 2.81, "gap_at_face_eV": 0.74, "tensile_surface_stress_averaged_over_directions_N_per_m": 0.3, "outer_atoms_move_out_from_slab_middle_A": {"Tl": -0.25}}, "structure": {"cell": {"a": 8.146, "b": 3.882, "c": 10.623, "beta": 97.39}, "sites": [["Tl", "2e", 0.0639, 0.25, 0.1587], ["Tl", "2e", 0.7504, 0.25, 0.5038], ["Hf", "2e", 0.4101, 0.25, 0.8345], ["Se", "2e", 0.1307, 0.25, 0.69], ["Se", "2e", 0.4526, 0.25, 0.2891], ["Se", "2e", 0.6913, 0.25, 0.0139]], "relaxed_in": "r²SCAN+rVV10", "starting_structure": "a measured one from the Crystallography Open Database", "slab": {"atoms": 36, "thickness_A": 24.2, "surface_cell": {"a": 3.88, "b": 10.62, "gamma": 90.0}}}, "ground_state": {"method": "r²SCAN+rVV10", "program": "dft", "energy_above_hull_meV_per_atom": 0, "magnetic_order": "none"}, "notes_on_the_results": {"notes": ["The values leave out spin–orbit coupling, which takes the crystal's gap from 0.74 to 0.61 eV, and can move both band edges."]}, "run_times": {"this_property": ["The learned potential PET-OMat, first guess at the structure, which DFT may not use (12 atoms): 10 s on 4 vCPUs (Intel Xeon).", "The learned potential PET-OMat, screening and relaxations of candidate slabs, 3 runs (at most 128 atoms): from 47 s (1 face) to 4.4 min (14 faces) on 16 vCPUs (AMD EPYC), summing to 6.0 min.", "r²SCAN+rVV10 relaxation in a fixed cell, 2 runs (18 k-points, cell with vacuum): 30 s (12 atoms, 6 steps) and 1.9 min (24 atoms, 5 steps) on 4 vCPUs (Intel Xeon 6975P-C).", "r²SCAN+rVV10 relaxation in a fixed cell, 4 runs (cell with vacuum): from 24 s (24 atoms, 18 k-points, 4 steps) to 43 s (36 atoms, 18 k-points, 4 steps) on 16 vCPUs, summing to 2.3 min.", "r²SCAN+rVV10 single point, 7 runs: from 19 s (12 atoms, 32 k-points, cell with vacuum) to 95 s (12 atoms, 120 k-points) on 4 vCPUs, summing to 5.6 min.", "r²SCAN+rVV10 single point, 5 runs (cell with vacuum): from 10 s (24 atoms, 10 k-points) to 37 s (36 atoms, 24 k-points) on 16 vCPUs, summing to 2.0 min.", "r²SCAN+rVV10 single point with band energies, 3 runs (cell with vacuum): from 38 s (24 atoms, 32 k-points, bands at 26 k-points) to 2.6 min (36 atoms, 24 k-points, bands at 21 k-points) on 16 vCPUs, summing to 4.0 min.", "r²SCAN+rVV10 single point with band energies, 2 runs (12 atoms, bands at 1 k-point): 21 s (48 k-points) and 24 s (70 k-points) on 4 vCPUs (Intel Xeon).", "HSE06 single point with band energies (12 atoms, 48 k-points, bands at 1 k-point): 27 s on 16 vCPUs (AMD EPYC).", "HSE06 single point, 3 runs (10 k-points, cell with vacuum): from 24 s (12 atoms) to 2.0 min (24 atoms) on 16 vCPUs, summing to 4.1 min.", "Together these used 5.6 vCPU-hours.", "These runs were for 3 cuts of its faces together."]}}